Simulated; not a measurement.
{"formula": "Ba2TiGe2O8", "space_group": "P4bm", "property": "the electronic and static permittivities, Born charges and optical vibrations at Γ", "method": {"name": "the dielectric response, starting from the crystal as relaxed in r²SCAN+D3", "program": "our DFT code", "run_in": "r²SCAN+D3", "as_run": ["Our DFT code calculated the response to a field and the vibrations at Γ by perturbation theory in r²SCAN+D3, for the relaxed crystal."], "by_quantity": ["birefringence: r²SCAN+D3, of the electrons alone, at long wavelengths; in size", "refractive index: r²SCAN+D3, of the electrons alone, at long wavelengths"], "in_general": "Perturbation theory gives the electronic permittivity and, except in most magnets, the Born charges. Where it can't take the ground state's functional, another stands in. Harmonic vibrations give the ions' part. Against measurements, r²SCAN's electronic permittivity was typically 5% off (HSE06's 2%), at worst 31% high or 66% low, and the top frequency 3%. Across 120 crystals, r²SCAN's static permittivity was typically 4% off below 20, and 21% above. Our DFT code gives the electrons' response and force constants. A repeat uses VASP. Our own scripts take slopes where runs give only forces or Berry phases, impose symmetry and sum rules, find the modes, and apply Gonze and Lee's formulas."}, "notes": ["Our DFT code calculated the response to a field and the vibrations at Γ by perturbation theory in r²SCAN+D3, for the relaxed crystal."], "structure": {"cell": {"a": 8.742, "c": 5.324}, "sites": [["Ba", "4c", 0.172, 0.672, 0], ["Ti", "2a", 0, 0, 0.4445], ["Ge", "4c", 0.3682, 0.8682, 0.4799], ["O", "2a", 0, 0, 0.7614], ["O", "2b", 0.5, 0, 0.3417], ["O", "4c", 0.3733, 0.8733, 0.8007], ["O", "8d", 0.0806, 0.1983, 0.3305]], "relaxed_in": "r²SCAN+D3", "starting_structure": "a measured one from the Crystallography Open Database"}, "values": {"electronic_permittivity": 3.3, "static_permittivity": 19.8, "refractive_index": 1.816, "birefringence": 0.034, "lowest_optical_vibration_at_Γ_in_cm⁻¹": 36, "highest_vibration_at_Γ_without_the_longitudinal_shift_in_cm⁻¹": 903, "highest_vibration_at_Γ_with_the_longitudinal_shift_in_cm⁻¹": 936}, "notes_on_the_results": {"notes": ["Electronic permittivity ε∞, with the ions held: 3.34 in the plane of a and b and 3.22 along c, with a mean of 3.30. Well below the gap and above the vibrations, the mean gives a refractive index of 1.816, and the birefringence is 0.034, with the lower index for a field along c.", "Born charges in e, as means over directions, with their range over an element's sites: Ba +2.74, Ti +3.99, Ge +3.21, O −2.15 to −1.55.", "Static permittivity, with the ions free and the cell held: 25.5 in the plane of a and b and 8.28 along c, with a mean of 19.8. Of the 16.5 that the ions add to the mean, 10.5 comes from the vibration at 37 cm⁻¹ (kinetic energy 59% Ba, 27% O and 10% Ge) and 1.61 from that at 293 cm⁻¹ (77% O and 16% Ge). The polar vibrations' mean frequency, weighted by what each adds and taken over inverse squares, is 46 cm⁻¹.", "Optical vibrations at Γ, without the longitudinal shift, run from 36 to 903 cm⁻¹, and number 75. The lowest one's kinetic energy is 100% Ba, and the highest one's 88% O. With the field that a long polar wave brings, the highest frequency in any direction is 936 cm⁻¹, and that vibration's kinetic energy is 78% O and 15% Ti."]}, "run_times": {"this_calculation": ["Our DFT code, r²SCAN+D3 DFPT Γ-point phonons, permittivity and Born charges with their ground state (26 atoms, 24 k-points, further k-points of its own for the field's response): 97 s on 16 vCPUs (Intel Xeon)."]}}